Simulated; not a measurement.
{"material": "amorphous SiO₂/largely crystalline HfO₂ with an oxide layer of W, at 3.6×10¹⁴ cations/cm²", "family": "thinner and thicker dipole layers between amorphous silica and largely crystalline hafnia", "design": {"dopant": "W", "codopant": null, "share": 50, "cations": 4}, "added_cations_1e14_per_cm2": {"W": 3.63}, "method": "Learned potentials made this structure. NEP89 quenched the two films, and PET-MAD relaxed them, and then, with every mass set to 25 u, melted the middle of the stack at 5000 K, held it at 3200 K for 4.5 ps, cooled it to 1400 K in 9 ps and then to 100 K, and relaxed it. r²SCAN at 500 eV (PAW, Γ point, dipole correction) then relaxed it for up to 12 steps, towards 0.12 eV/Å. Atoms tagged 0 stayed where the potentials put them, and those tagged 2 moved as one body. The undoped stacks' and crystalline oxides' values were calculated beforehand in the DFT code, with the same PAW files. A threshold shift is the vacuum step of a blank, which is the same stack with a layer of HfO₂, less this stack's. The blank's layer has as many cations as this one. What HSE06 adds to the blank is taken from a blank with eight. No cell was tested for whether bonds still join the silica to the hafnia.", "check_against_measurements": "At this dose the method failed its check. With La, Al and Y, mean shifts from the blank were 0.165 V off, where predicting no shift gives 0.166, though the three came out in the measured order. From the stack with no layer, which wasn't the check's zero, they were 0.05 V off. The measured values were interpolated or scaled from other doses, and the other elements and quantities are unchecked at this one. No measured shift was compared for W.", "limits": "There is no silicon channel, gate metal or fixed charge, and the layer was put at the interface by hand. The potentials have no explicit long-range electrostatics. PET-MAD's energies favour large dipoles more than r²SCAN's do, so it probably exaggerates differences between layers. The slab's free faces can set its gap. The melt's height is fixed by an assumed volume for each oxide, which the added thickness mostly repeats.", "note": "This is one small glass. Its step scatters from glass to glass by 0.6 to 1.2 V, depending on the layer, so only the mean of many is a prediction. A state's shares are as the DFT code divides it among the atoms, and another division would give other shares.", "zero_of_the_shifts": "The blank only adds HfO₂ to HfO₂, which should shift nothing, yet its vacuum step lies 0.21 ± 0.05 V from that of the stack with no layer, for an unknown cause. So the zero of these shifts is unsure by about that much, and those from the blank were mostly more negative than the measured ones. This layer's mean shift is negative from the blank and positive from the stack with no layer, so the calculation doesn't show which way it moves a threshold.", "threshold_shift_of_all_cells_V": {"mean": -0.189, "standard_error": 0.075, "cells": 126, "mean_from_the_stack_with_no_layer": 0.023}, "r2SCAN": {"vacuum_step_hafnia_less_silica_eV": -0.688, "slab_gap_eV": 3.078, "highest_filled_state_shares": {"O": 0.93, "Si": 0.0, "Hf": 0.06, "W": 0.0}, "lowest_empty_state_shares": {"O": 0.39, "Si": 0.01, "Hf": 0.1, "W": 0.5}, "threshold_shift_V": -1.304, "largest_force_left_eV_per_angstrom": 0.11, "dopants": {"W": {"effective_coordination_number": 4.49, "oxygen_bond_angstrom": 1.825, "share_of_its_oxygens_on_Si": 0.16, "share_of_its_oxygens_on_Hf": 0.74}}, "Si_O_Si_bridges": 45, "oxygens_on_one_Si": 6, "O_O_bonds": 0}, "structure_from_the_learned_potentials": {"cell_angstrom": [10.5, 10.5, 29.0], "elements": "O O O Si O Si O Si O O O Si Si O Si O Si O O Si O O O Si Si O O O Si Si O Si O Si O Si O Si O Si O O Si O Si O O O O Si O O O O O O O O O O Si O Si O Si O O O O O Si O Hf Hf O Hf O O O O O O Hf O Hf Hf O Hf O Hf O O O O O Hf Hf Hf O O Hf O Hf O O O O Hf Hf O O O Hf O O O Hf O O Hf O O O Hf O O O O O O Hf O Hf O O O Hf O O Hf O O Hf O O O W O W O O O W O O O O O O W", "tags": "1110100110100011111010010000001110010101011001001011010100111100100011102221121221221211112211121112121211212121221211222122212121112122121212211111111111111111", "positions_angstrom": [[2.349, 5.878, 10.055], [3.69, 1.992, 12.014], [4.517, 0.342, 10.029], [3.048, 6.274, 8.663], [2.687, 3.148, 17.574], [3.704, 4.766, 6.198], [3.866, 1.414, 7.708], [4.316, 0.526, 11.639], [8.643, 8.182, 11.712], [5.513, 8.206, 5.583], [7.025, 5.907, 11.846], [8.765, 9.824, 6.516], [5.03, 0.634, 8.525], [2.208, 0.648, 5.759], [2.186, 8.969, 11.683], [5.741, 0.491, 12.376], [5.626, 7.138, 9.204], [6.41, 8.104, 13.076], [8.544, 1.598, 10.016], [8.962, 6.721, 6.707], [5.072, 3.275, 14.048], [8.94, 5.704, 7.986], [10.147, 10.12, 5.671], [2.45, 5.988, 11.637], [7.987, 1.631, 8.502], [7.657, 6.452, 5.736], [0.04, 3.918, 9.144], [5.44, 9.821, 7.633], [5.764, 9.775, 6.026], [8.961, 4.293, 8.783], [3.268, 9.99, 12.3], [6.09, 8.107, 14.661], [1.035, 1.344, 9.369], [3.611, 1.467, 6.108], [2.461, 5.691, 5.595], [7.137, 7.55, 11.758], [8.666, 0.412, 7.705], [9.094, 1.804, 11.524], [1.766, 6.825, 7.842], [0.928, 10.219, 9.306], [6.324, 6.992, 7.78], [7.907, 4.362, 10.024], [3.776, 3.453, 11.35], [6.371, 1.542, 8.575], [6.106, 6.777, 6.175], [9.235, 0.299, 12.168], [8.414, 3.063, 7.853], [5.112, 5.533, 5.772], [2.082, 9.415, 10.126], [1.471, 6.856, 6.232], [6.384, 7.998, 10.353], [10.051, 9.649, 9.97], [4.819, 0.511, 5.431], [3.494, 4.848, 12.152], [8.879, 8.308, 7.112], [5.476, 3.565, 11.144], [3.632, 4.993, 7.818], [3.628, 3.132, 5.785], [2.835, 7.508, 11.98], [0.049, 2.573, 11.419], [9.734, 9.38, 11.546], [5.526, 5.616, 9.764], [1.202, 9.896, 6.178], [1.726, 8.403, 5.698], [6.522, 4.806, 10.741], [1.096, 9.805, 7.782], [4.09, 7.516, 8.861], [7.354, 10.024, 5.699], [8.048, 2.643, 12.412], [2.474, 3.325, 10.311], [0.922, 2.824, 10.046], [10.402, 6.494, 5.965], [4.157, 9.422, 23.135], [9.414, 9.417, 23.147], [5.304, 0.669, 23.569], [5.471, 9.33, 19.294], [4.371, 4.281, 19.61], [0.378, 2.417, 21.75], [1.887, 6.698, 15.109], [5.629, 5.921, 21.75], [5.3, 4.172, 23.564], [4.225, 5.413, 15.759], [4.153, 5.918, 23.134], [8.16, 2.417, 21.564], [3.441, 0.021, 17.126], [1.495, 0.669, 22.032], [7.154, 1.332, 14.98], [0.763, 7.552, 18.31], [1.082, 5.619, 12.483], [8.586, 5.622, 19.409], [0.38, 9.419, 21.752], [8.155, 5.92, 21.563], [4.139, 0.74, 18.867], [9.535, 3.85, 19.335], [1.74, 4.071, 19.889], [1.49, 7.668, 22.028], [3.973, 3.295, 15.684], [3.357, 2.666, 19.434], [6.945, 8.028, 19.914], [2.864, 0.674, 23.508], [6.404, 2.063, 13.347], [0.057, 7.663, 23.562], [3.494, 6.131, 19.57], [5.299, 7.669, 23.566], [10.225, 5.824, 17.91], [6.801, 0.569, 19.991], [8.118, 0.669, 23.526], [3.509, 7.295, 16.433], [4.154, 2.418, 23.137], [7.35, 1.692, 17.587], [2.903, 5.915, 21.545], [4.707, 9.014, 17.43], [1.491, 4.167, 22.03], [2.908, 9.43, 21.547], [1.512, 1.134, 19.463], [5.635, 9.422, 21.755], [7.936, 2.367, 19.44], [2.104, 3.832, 14.813], [2.86, 4.17, 23.503], [9.412, 2.414, 23.147], [0.375, 5.916, 21.747], [4.165, 1.299, 15.877], [8.114, 7.67, 23.52], [6.745, 4.17, 22.046], [0.057, 4.166, 23.564], [7.1, 4.152, 19.934], [2.907, 2.417, 21.546], [10.408, 2.457, 17.47], [2.861, 7.671, 23.498], [9.341, 0.848, 19.407], [8.582, 9.319, 19.528], [9.473, 7.508, 19.56], [9.409, 5.915, 23.146], [4.342, 7.856, 19.888], [8.114, 4.168, 23.52], [8.164, 9.427, 21.564], [0.828, 4.172, 18.151], [0.061, 0.666, 23.567], [2.296, 6.006, 17.857], [6.749, 0.67, 22.049], [10.384, 9.452, 18.324], [5.634, 2.419, 21.756], [6.744, 7.67, 22.047], [1.507, 0.499, 16.781], [7.489, 5.687, 17.723], [9.329, 0.248, 16.394], [1.164, 5.282, 14.33], [5.826, 3.742, 16.681], [0.355, 0.818, 18.121], [2.175, 8.592, 17.151], [6.938, 9.284, 15.382], [4.505, 8.16, 14.925], [7.606, 0.28, 16.431], [7.311, 9.586, 17.934], [6.596, 6.625, 15.306], [1.719, 7.407, 19.954], [4.957, 6.455, 17.848], [0.659, 8.98, 12.268], [10.09, 5.092, 14.956], [6.007, 5.522, 16.689]]}, "structure_after_r2SCAN": {"cell_angstrom": [10.5, 10.5, 29.0], "elements": "O O O Si O Si O Si O O O Si Si O Si O Si O O Si O O O Si Si O O O Si Si O Si O Si O Si O Si O Si O O Si O Si O O O O Si O O O O O O O O O O Si O Si O Si O O O O O Si O Hf Hf O Hf O O O O O O Hf O Hf Hf O Hf O Hf O O O O O Hf Hf Hf O O Hf O Hf O O O O Hf Hf O O O Hf O O O Hf O O Hf O O O Hf O O O O O O Hf O Hf O O O Hf O O Hf O O Hf O O O W O W O O O W O O O O O O W", "tags": "1110100110100011111010010000001110010101011001001011010100111100100011102221121221221211112211121112121211212121221211222122212121112122121212211111111111111111", "positions_angstrom": [[2.352, 5.882, 10.056], [3.714, 2.003, 12.017], [4.532, 0.35, 10.034], [3.048, 6.274, 8.663], [2.838, 3.203, 17.605], [3.704, 4.766, 6.198], [3.866, 1.414, 7.708], [4.341, 0.537, 11.65], [8.672, 8.179, 11.67], [5.513, 8.206, 5.583], [7.039, 5.919, 11.835], [8.765, 9.824, 6.516], [5.03, 0.634, 8.525], [2.208, 0.648, 5.759], [2.206, 8.98, 11.678], [5.762, 0.487, 12.391], [5.628, 7.142, 9.207], [6.489, 8.123, 13.093], [8.551, 1.603, 10.011], [8.962, 6.721, 6.707], [5.181, 3.276, 14.062], [8.94, 5.704, 7.986], [10.147, 10.12, 5.671], [2.476, 5.986, 11.638], [7.987, 1.631, 8.502], [7.657, 6.452, 5.736], [0.04, 3.918, 9.144], [5.44, 9.821, 7.633], [5.764, 9.775, 6.026], [8.961, 4.293, 8.783], [3.282, 10.002, 12.302], [6.214, 8.129, 14.692], [1.067, 1.358, 9.345], [3.611, 1.467, 6.108], [2.461, 5.691, 5.595], [7.161, 7.559, 11.755], [8.666, 0.412, 7.705], [9.109, 1.802, 11.517], [1.766, 6.825, 7.842], [0.952, 10.234, 9.304], [6.324, 6.992, 7.78], [7.918, 4.367, 10.023], [3.808, 3.457, 11.342], [6.371, 1.542, 8.575], [6.106, 6.777, 6.175], [9.24, 0.298, 12.164], [8.414, 3.063, 7.853], [5.112, 5.533, 5.772], [2.104, 9.427, 10.12], [1.471, 6.856, 6.232], [6.378, 8.006, 10.36], [10.073, 9.678, 9.964], [4.819, 0.511, 5.431], [3.552, 4.866, 12.13], [8.879, 8.308, 7.112], [5.491, 3.567, 11.106], [3.632, 4.993, 7.818], [3.628, 3.132, 5.785], [2.845, 7.513, 11.97], [0.067, 2.554, 11.408], [9.752, 9.387, 11.534], [5.542, 5.622, 9.757], [1.202, 9.896, 6.178], [1.726, 8.403, 5.698], [6.534, 4.813, 10.736], [1.096, 9.805, 7.782], [4.09, 7.516, 8.861], [7.354, 10.024, 5.699], [8.076, 2.654, 12.404], [2.483, 3.334, 10.324], [0.936, 2.83, 10.042], [10.402, 6.494, 5.965], [4.324, 9.472, 23.174], [9.581, 9.468, 23.186], [5.471, 0.72, 23.608], [5.615, 9.372, 19.336], [4.528, 4.324, 19.645], [0.545, 2.468, 21.79], [1.968, 6.627, 15.139], [5.796, 5.971, 21.789], [5.467, 4.222, 23.604], [4.361, 5.426, 15.773], [4.32, 5.969, 23.174], [8.327, 2.468, 21.604], [3.587, 0.052, 17.169], [1.662, 0.72, 22.072], [7.3, 1.34, 14.997], [0.903, 7.596, 18.352], [1.13, 5.578, 12.498], [8.736, 5.675, 19.444], [0.548, 9.469, 21.791], [8.322, 5.971, 21.603], [4.29, 0.795, 18.899], [9.69, 3.902, 19.383], [1.899, 4.125, 19.922], [1.657, 7.718, 22.068], [4.123, 3.311, 15.729], [3.508, 2.72, 19.474], [7.106, 8.084, 19.956], [3.031, 0.724, 23.547], [6.478, 2.025, 13.39], [0.224, 7.714, 23.602], [3.642, 6.175, 19.611], [5.466, 7.72, 23.605], [10.361, 5.866, 17.955], [6.962, 0.618, 20.028], [8.285, 0.72, 23.565], [3.6, 7.293, 16.442], [4.321, 2.469, 23.176], [7.502, 1.718, 17.614], [3.07, 5.966, 21.585], [4.827, 9.048, 17.492], [1.658, 4.218, 22.069], [3.076, 9.48, 21.587], [1.663, 1.174, 19.516], [5.802, 9.472, 21.795], [8.096, 2.414, 19.473], [2.271, 3.803, 14.785], [3.027, 4.221, 23.543], [9.579, 2.465, 23.186], [0.542, 5.966, 21.786], [4.343, 1.318, 15.926], [8.282, 7.72, 23.56], [6.912, 4.22, 22.086], [0.224, 4.216, 23.604], [7.264, 4.197, 19.97], [3.074, 2.467, 21.586], [10.549, 2.494, 17.52], [3.028, 7.722, 23.537], [9.493, 0.892, 19.458], [8.732, 9.366, 19.57], [9.627, 7.555, 19.611], [9.576, 5.966, 23.185], [4.526, 7.87, 19.944], [8.281, 4.219, 23.56], [8.331, 9.477, 21.604], [0.967, 4.213, 18.191], [0.228, 0.717, 23.607], [2.436, 6.048, 17.895], [6.916, 0.721, 22.089], [10.527, 9.494, 18.367], [5.801, 2.47, 21.796], [6.911, 7.721, 22.086], [1.659, 0.546, 16.837], [7.603, 5.732, 17.762], [9.468, 0.267, 16.418], [1.258, 5.213, 14.345], [5.969, 3.772, 16.712], [0.507, 0.856, 18.174], [2.292, 8.611, 17.149], [7.075, 9.294, 15.407], [4.631, 8.181, 14.978], [7.746, 0.306, 16.47], [7.457, 9.618, 17.968], [6.729, 6.643, 15.308], [1.883, 7.464, 19.983], [5.083, 6.497, 17.847], [0.676, 8.991, 12.252], [10.214, 4.947, 15.023], [6.14, 5.558, 16.708]]}, "run_times": ["melt and quench of 2 cells with the learned potential PET-MAD, 64 runs (160 atoms): 2,167 to 4,503 s each on 4 vCPUs (AMD EPYC, Intel Xeon).", "r²SCAN relaxation, 128 runs (160 atoms): 120 to 863 s each on 16 vCPUs (AMD EPYC, Intel Xeon).", "HSE06 single point, 4 runs (160 atoms): 440 to 1,287 s each on 16 vCPUs (AMD EPYC, Intel Xeon)."]}